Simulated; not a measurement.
{"material": "AlN with Lu on 16.7% of the cation sites, as a (0001) film at +2% biaxial strain", "wanted": "its permittivity, stiffness and piezoelectric constants", "series": ["AlN with 8 X on cation sites, in a cell of 48 formula units, as a film at +2% strain: the element X changes", "AlN with n Lu on cation sites, in a cell of 48 formula units, as a film at +2% strain: the number n changes", "AlN with 8 Lu on cation sites, in a cell of 48 formula units, as a film: the strain changes"], "method": "Plane-wave PAW DFT in our DFT code, at 0 K, in a neutral periodic cell of 48 formula units, Al40Lu8N48, with a smooth cutoff centred at 570 eV (510 in HSE06). Structures were searched with the learned potential PET-MAD, and relaxed on the forces of r²SCAN+rVV10. The cations are in one fixed quasi-random arrangement. The film is a bulk cell with no surfaces, whose plane is held at this strain from the same composition's stress-free wurtzite phase (positive is tensile). Its height is free. Values in r²SCAN, PBEsol and LDA are each relaxed again in that functional, on its own lattice. Gaps are between the last filled and the first empty level on four k-points that include Γ, after a search for lower electronic states, and HSE06's are on the r²SCAN+rVV10 structures. Optical permittivities and Born charges are by perturbation theory, on k-points that our DFT code refines. The ions' harmonic response, the stiffness and the Berry phases are by finite differences on the k-point (¼, ¼, ¼).", "definitions": "Permittivities are relative and at fixed strain, stiffnesses are at fixed field, and piezoelectric constants are the proper ones. All are those of one domain, with no part from moving walls, hopping defects or a change of phase. Axis 3 is c, from a cation to the anion that it bonds along c, and the tensors are averaged about it. d33f = e33/C33 and e31f = e31 − e33·C13/C33 are a clamped film's, kt² = e33²/(e33² + ε₀·ε33·C33), and the sound speed is the longitudinal one at open circuit. Stiffnesses are the slopes of the stress in the strained state, and C13 is that of σ3. The effective polar frequency is that at which one vibration with all the Born charges' strength would give the ions' part of the permittivity. The shifts are means along axis 3, for a field or a strain along it, and linearity is tested only there. Coordinations are Hoppe's effective ones.", "known_errors": ["Mean errors of r²SCAN+rVV10 against measurements at room temperature, with marks that were set beforehand: undoped wurtzites' stiffness, 5% on 15 values (mark 10%); undoped wurtzites' piezoelectric constants, 17% on 6 values (mark 20%); undoped wurtzites' static permittivity, 8% on 5 values (mark 15%); AlScN's stiffness, 5% on 14 values (mark 10%) and 8% on 6 changes with doping (mark 50%); AlScN's piezoelectric constants e, 10% on 11 values (mark 20%) and 22% on 2 changes with doping (mark 50%); AlScN's piezoelectric constants d, 13% on 7 values (mark 30%); d33 in wurtzite alloys other than AlScN, 57% on 4 values (mark 30%), which misses; their gain in d33, 37% on 6 changes with doping (mark 50%); AlN alloys' coupling, 36% on 7 values (mark 30%) and 65% on 2 changes with doping (mark 50%), which misses; AlN alloys' sound speed, 6% on 5 values (mark 7%) and 20% on 3 changes with doping (mark 50%); AlN alloys' static permittivity, 19% on 8 values (mark 20%); wurtzites' optical permittivity, 12% on 11 values (mark 10%) and 37% on 5 changes with doping (mark 50%), which misses.", "For AlN and its alloys alone, the sizes were off by these amounts: static permittivity −35 to +15% (9 values); constants e −13 to +24% (14 values); constants d −22 to +28% (9 values); coupling −4 to +94% (7 values); stiffness −16 to +14% (19 values); optical permittivity −6 to −3% (3 values).", "Most alloys' measured values are films' or resonators', and laboratories differ by up to about half, so that error may not all be the method's. Strained films, GaN's piezoelectric constants and hosts other than AlN, GaN and ZnO weren't checked against measurements.", "Against denser k-meshes, in three alloys, the semilocal permittivities, stiffnesses and e33 moved by 0.2% at most, and the shears' e by under 2%.", "In 8 polar cells VASP, along our DFT code's patterns of shifts, differed on average by 12.6% in the ions' part of ε33, 1.2% in e33 and 0.3% in C33.", "In 12 nitride alloys, the standard deviation between two or three quasi-random arrangements was 0 to 8% in e33, 1 to 12% in d33f and 0 to 5% in ε33."], "phases": {"wurtzite": {"static_permittivity_33": {"r²SCAN+rVV10": 11.49, "r²SCAN": 11.51, "PBEsol": 12.37, "LDA": 12.09}, "static_permittivity_11": {"r²SCAN+rVV10": 8.93, "r²SCAN": 8.97, "PBEsol": 9.45, "LDA": 9.23}, "optical_permittivity_33": {"r²SCAN+rVV10": 4.84, "r²SCAN": 4.82, "PBEsol": 5.31, "LDA": 5.22}, "optical_permittivity_11": {"r²SCAN+rVV10": 4.67, "r²SCAN": 4.65, "PBEsol": 5.08, "LDA": 5.0}, "e33_C_per_m2": {"r²SCAN+rVV10": 2.33, "r²SCAN": 2.27, "PBEsol": 2.47, "LDA": 2.57}, "e31_C_per_m2": {"r²SCAN+rVV10": -0.62, "r²SCAN": -0.59, "PBEsol": -0.66, "LDA": -0.7}, "e15_C_per_m2": {"r²SCAN+rVV10": -0.18, "r²SCAN": -0.16, "PBEsol": -0.2, "LDA": -0.21}, "d33f_pm_per_V": {"r²SCAN+rVV10": 9.37, "r²SCAN": 9.1, "PBEsol": 11.11, "LDA": 11.06}, "e31f_C_per_m2": {"r²SCAN+rVV10": -1.71, "r²SCAN": -1.63, "PBEsol": -1.95, "LDA": -2.05}, "thickness_coupling_kt2_percent": {"r²SCAN+rVV10": 17.6, "r²SCAN": 16.8, "PBEsol": 20.1, "LDA": 21.0}, "C33_GPa": {"r²SCAN+rVV10": 249, "r²SCAN": 249, "PBEsol": 223, "LDA": 232}, "C11_GPa": {"r²SCAN+rVV10": 310, "r²SCAN": 308, "PBEsol": 291, "LDA": 306}, "C12_GPa": {"r²SCAN+rVV10": 122, "r²SCAN": 118, "PBEsol": 119, "LDA": 127}, "C13_GPa": {"r²SCAN+rVV10": 117, "r²SCAN": 114, "PBEsol": 116, "LDA": 123}, "C44_GPa": {"r²SCAN+rVV10": 114, "r²SCAN": 114, "PBEsol": 106, "LDA": 110}, "sound_speed_along_c_km_per_s": {"r²SCAN+rVV10": 7.98, "r²SCAN": 7.97, "PBEsol": 7.68, "LDA": 7.78}, "gap_eV": {"r²SCAN+rVV10": 3.84, "r²SCAN": 3.86, "PBEsol": 3.18, "LDA": 3.42, "HSE06": 4.57}, "lattice_constants_A": {"r²SCAN+rVV10": [3.271, 4.959], "r²SCAN": [3.276, 4.97], "PBEsol": [3.278, 4.953], "LDA": [3.252, 4.908]}, "what_explains_them_in_r²SCAN+rVV10": {"c_over_a": 1.516, "mean_u": 0.3946, "least_and_most_buckling_of_a_column_A": [0.2, 0.61], "volume_per_cation_site_A3": 22.98, "density_g_per_cm3": 4.745, "by_element": {"Al": {"coordination": 4.0, "bond_A": 1.92, "bader_charge_e": 2.49, "born_charge_11_33_e": [2.59, 2.74], "shift_against_N_pm_per_MV_per_cm": 0.26, "shift_against_N_pm_per_percent_of_strain": 1.12}, "Lu": {"coordination": 4.1, "bond_A": 2.174, "bader_charge_e": 1.95, "born_charge_11_33_e": [2.82, 3.26], "shift_against_N_pm_per_MV_per_cm": 0.44, "shift_against_N_pm_per_percent_of_strain": 2.39}, "N": {"coordination": 3.8, "bond_A": 1.94, "bader_charge_e": -2.4, "born_charge_11_33_e": [-2.63, -2.83]}}, "mean_stress_in_the_plane_GPa": 6.9, "effective_polar_frequency_11_33_per_cm": [597, 513], "ions'_part_of_the_permittivity_33": {"linear": 6.65, "between fields of ±1 MV/cm": 6.64}, "with_the_ions_clamped": {"e33_C_per_m2": -0.35, "C33_GPa": 387}, "ions'_part_of_e33_C_per_m2": {"linear": 2.68, "between strains of ±0.5%": 2.68}}}}, "changes": {"from": "AlN with Lu on 16.7% of the cation sites, as a (0001) film at 0% biaxial strain", "the wurtzite phase's static permittivity along c": {"r²SCAN+rVV10": 0.81, "r²SCAN": 0.79, "PBEsol": 0.99, "LDA": 0.98, "methods_agree_on_the_sign": "yes"}, "the wurtzite phase's e33, in C/m²": {"r²SCAN+rVV10": 0.48, "r²SCAN": 0.47, "PBEsol": 0.54, "LDA": 0.56, "methods_agree_on_the_sign": "yes"}, "the wurtzite phase's d33 with its plane clamped, in pm/V": {"r²SCAN+rVV10": 3.0, "r²SCAN": 2.92, "PBEsol": 3.85, "LDA": 3.81, "methods_agree_on_the_sign": "yes"}, "the wurtzite phase's thickness coupling kt², in %": {"r²SCAN+rVV10": 6.5, "r²SCAN": 6.3, "PBEsol": 7.9, "LDA": 8.1, "methods_agree_on_the_sign": "yes"}, "the wurtzite phase's C33, in GPa": {"r²SCAN+rVV10": -42, "r²SCAN": -42, "PBEsol": -43, "LDA": -45, "methods_agree_on_the_sign": "yes"}}, "r²SCAN+rVV10_structure_of_the_wurtzite_phase": {"cell_A": [[9.814, 0.0, 0.0], [0.0, 11.332, 0.0], [0.0, 0.0, 9.918]], "fractional_positions": {"Al": "0.0026 0.0008 0.0010; 0.1629 0.2470 0.9993; 0.9979 0.1620 0.2506; 0.1600 0.4084 0.2481; 0.9934 0.0005 0.5022; 0.1572 0.2503 0.5010; 0.9977 0.1663 0.7505; 0.1607 0.4102 0.7540; 0.0085 0.5044 0.9971; 0.1579 0.7555 0.0023; 0.0038 0.6736 0.2519; 0.1554 0.9222 0.2487; 0.9946 0.4988 0.5070; 0.1539 0.7573 0.5033; 0.9960 0.6682 0.7506; 0.1585 0.9220 0.7547; 0.3281 0.9995 0.0044; 0.4996 0.2506 0.0053; 0.3292 0.1735 0.2467; 0.5059 0.4022 0.2531; 0.5051 0.2431 0.4971; 0.3297 0.1600 0.7541; 0.3306 0.4898 0.0122; 0.4973 0.7541 0.9982; 0.5063 0.9248 0.2542; 0.5109 0.7549 0.5087; 0.4981 0.9193 0.7502; 0.8343 0.2494 0.9965; 0.6705 0.1603 0.2554; 0.6749 0.9979 0.5053; 0.8340 0.2499 0.5055; 0.6685 0.1660 0.7464; 0.8399 0.4188 0.7557; 0.6632 0.4983 0.9975; 0.8454 0.7512 0.9992; 0.8392 0.9198 0.2548; 0.6778 0.5008 0.5097; 0.8352 0.7497 0.5058; 0.6768 0.6725 0.7550; 0.8421 0.9145 0.7485", "Lu": "0.3302 0.0023 0.4864; 0.5031 0.4068 0.7416; 0.3281 0.6725 0.2362; 0.3280 0.4936 0.4784; 0.3278 0.6706 0.7456; 0.6692 0.0006 0.9880; 0.8407 0.4136 0.2407; 0.6695 0.6715 0.2413", "N": "0.9977 0.0040 0.1928; 0.1588 0.2463 0.1908; 0.9956 0.1638 0.4453; 0.1359 0.4057 0.4372; 0.9982 0.0049 0.6940; 0.1633 0.2457 0.6962; 0.9985 0.1653 0.9422; 0.1665 0.4118 0.9473; 0.0234 0.5154 0.1861; 0.1483 0.7667 0.1901; 0.9976 0.6636 0.4465; 0.1420 0.9130 0.4380; 0.0020 0.5005 0.7009; 0.1428 0.7641 0.6939; 0.0031 0.6658 0.9410; 0.1652 0.9197 0.9480; 0.3306 0.0045 0.2063; 0.5040 0.2402 0.1973; 0.3290 0.1912 0.4366; 0.5264 0.4059 0.4518; 0.3269 0.9965 0.7050; 0.4971 0.2219 0.6860; 0.3323 0.1662 0.9493; 0.4947 0.4150 0.9586; 0.3343 0.4746 0.2121; 0.5000 0.7748 0.1844; 0.3324 0.6893 0.4656; 0.5216 0.9124 0.4455; 0.3148 0.4883 0.6936; 0.5205 0.7592 0.6993; 0.3285 0.6611 0.9751; 0.4796 0.9115 0.9393; 0.6718 0.9997 0.2067; 0.8330 0.2297 0.1877; 0.6722 0.1623 0.4490; 0.8342 0.4154 0.4601; 0.6726 0.9989 0.7055; 0.8337 0.2521 0.6982; 0.6650 0.1875 0.9357; 0.8387 0.4188 0.9540; 0.6506 0.4898 0.1856; 0.8533 0.7619 0.1899; 0.6703 0.6648 0.4601; 0.8346 0.9144 0.4496; 0.6865 0.5104 0.7028; 0.8369 0.7518 0.6971; 0.6697 0.6696 0.9534; 0.8554 0.9083 0.9377"}}, "run_times": ["one phase's search with PET-MAD, and its r²SCAN+rVV10 relaxations in our DFT code (96 atoms): 242 s on 4 vCPUs (AMD EPYC).", "one phase's search with PET-MAD, and its r²SCAN+rVV10 relaxations in our DFT code (96 atoms): 133 s on 8 vCPUs (AMD EPYC).", "one phase's r²SCAN+rVV10 relaxations in our DFT code as a clamped film, with starts and steps from PET-MAD (96 atoms): 136 s on 8 vCPUs (Intel Xeon).", "r²SCAN+rVV10 relaxations and responses to fields and strains, for 1 phase, in our DFT code (96 atoms): 1,634 s on 16 vCPUs (Intel Xeon).", "the phases relaxed again in r²SCAN, in our DFT code, with steps from PET-MAD (96 atoms): 82 s on 8 vCPUs (Intel Xeon).", "r²SCAN relaxations and responses to fields and strains, for 1 phase, in our DFT code (96 atoms): 1,018 s on 16 vCPUs (AMD EPYC 9755).", "the phases relaxed again in PBEsol, in our DFT code, with steps from PET-MAD (96 atoms): 57 s on 8 vCPUs (AMD EPYC).", "PBEsol relaxations and responses to fields and strains, for 1 phase, in our DFT code (96 atoms): 953 s on 16 vCPUs (Intel Xeon).", "the phases relaxed again in LDA, in our DFT code, with steps from PET-MAD (96 atoms): 56 s on 8 vCPUs (Intel Xeon).", "LDA relaxations and responses to fields and strains, for 1 phase, in our DFT code (96 atoms): 832 s on 16 vCPUs (Intel Xeon).", "HSE06 single points in our DFT code, with a search for lower electronic states (96 atoms): 582 s on 16 vCPUs (Intel Xeon)."]}